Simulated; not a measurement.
{"formula": "PdF4", "space_group": "Fdd2", "property": "core-level binding energy in X-ray photoemission", "of": {"line": "F 1s"}, "method": {"name": "HSE06 without the valence electrons' spin–orbit coupling, with a core electron taken out of one atom in a supercell of 40 atoms, and the valence electrons relaxed (ΔSCF)", "program": "dft", "known_error": "In our tests without moments, this calculation in HSE06 missed 25 measured lines of B to Ti by 0.45 eV on average, mostly on the low side."}, "notes": ["The hole leaves the supercell charged. The DFT code adds 0.66 eV for its periodic images, with the electrons' permittivity of 3.2 to 4.5 that it gives in r²SCAN.", "Counted from the valence band's top, an energy tells as much of that top as of the atom's charge, and a spectrum that is counted from the Fermi level would lie higher.", "The sites of F are numbered as the structure lists them, and a value without a site is the mean over its atoms.", "The energies are the calculation's own, with no measured line to set their scale. In the supercell, the DFT code's search for a lower state of the electrons was off. Satellites, vibrations and surfaces are left out.", "The remaining notes are on the crystal's structure and ground state.", "In our tests on compounds of Rh, Ir, Pd, Pt or Au with oxygen or a halogen, the gap in r²SCAN was typically 30 to 50% narrower than HSE06's, which may itself be too wide."], "structure": {"cell": {"a": 9.16, "b": 9.426, "c": 5.794}, "sites": [["Pd", "8a", 0, 0, 0], ["F", "16b", 0.1132, 0.0895, 0.7807], ["F", "16b", 0.1144, 0.0915, 0.2589]], "relaxed_in": "r²SCAN", "starting_structure": "a measured one from the Crystallography Open Database"}, "values": {"binding_energy_from_the_valence_band_top_eV": 679.72, "binding_energy_from_the_valence_band_top_by_site_eV": {"F1": 678.99, "F2": 680.45}, "counted_from": "the valence band's top"}, "ground_state": {"method": "r²SCAN", "program": "dft", "energy_above_hull_meV_per_atom": 0, "magnetic_order": "none"}, "notes_on_the_results": {"notes": ["The same calculation in plain r²SCAN gives a mean of 681.66 eV. Part of that difference is the core's own, and alike in all of the element's crystals."]}, "run_times": {"this_property": ["HSE06 single point (10 atoms, 4×4×4 k-mesh): 10 s on 16 vCPUs (AMD EPYC).", "r²SCAN DFPT permittivity and Born charges with their ground state (10 atoms, 189 k-points, 189-point k-mesh for the density and further k-points of its own for the field's response): 11 s on 16 vCPUs (AMD EPYC).", "pydefect, image-charge correction: 2 s on 4 vCPUs (Intel Xeon).", "HSE06 ΔSCF core-level binding energy from a ground state and a spin-polarised core-hole run, 2 runs (40 atoms, 16 k-points): 34 to 37 min each on 16 vCPUs (AMD EPYC).", "r²SCAN single point (10 atoms, 4×4×4 k-mesh): 4 s on 4 vCPUs (AMD EPYC).", "r²SCAN ΔSCF core-level binding energy from a ground state and a spin-polarised core-hole run, 2 runs (40 atoms, 16 k-points): 71 s to 1.7 min each on 16 vCPUs (AMD EPYC).", "Together these used 20 vCPU-hours."]}}